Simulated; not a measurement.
{"formula": "LaTiNbO6", "space_group": "C2", "property": "spin–orbit splittings at the band edges", "method": {"name": "r²SCAN with spin–orbit coupling", "program": "dft", "known_error": "In our tests on 11 semiconductors with no atom heavier than tellurium, r²SCAN's split-off energies were typically 5% under the measured ones (in Carrier and Wei, arXiv:cond-mat/0403409), while its gaps are usually too narrow, and its spin splittings have had only one test against measurement (Sakano et al., arXiv:1205.3005)."}, "notes": ["The bands, and so the gap, were made self-consistent with spin–orbit coupling, with no atom moved.", "Coordinates of k are in the reciprocal axes of the conventional cell.", "The remaining notes are on the crystal's structure and ground state.", "In a wide-gap oxide of Ti, V, Nb, Ta, Mo or W, the gap in r²SCAN is typically 0 to 15% below the measured edge of absorption, by our tests."], "values": {"r²SCAN_gap_without_the_coupling_eV": 3.74, "r²SCAN_gap_with_the_coupling_eV": 3.74, "valence_top_at": "near k = (0, 0.58, 0)", "conduction_bottom_at": "near k = (0.46, 0.48, −0.47)", "valence_spin_splitting_meV": 7, "conduction_spin_splitting_meV": 2, "conduction_spin_splitting_coefficient_α_eV_Å": "under 0.05"}, "structure": {"cell": {"a": 11.191, "b": 8.858, "c": 5.273, "beta": 115.06}, "sites": [["La", "2a", 0, 0, 0], ["La", "2b", 0, 0.3796, 0.5], ["Ti", "4c", 0.236, 0.6059, 0.2023], ["Nb", "4c", 0.2304, 0.77, 0.6955], ["O", "4c", 0.1411, 0.6063, 0.7931], ["O", "4c", 0.1406, 0.1498, 0.4041], ["O", "4c", 0.141, 0.2279, 0.9029], ["O", "4c", 0.1406, 0.7678, 0.2865], ["O", "4c", 0.1404, 0.9343, 0.7724], ["O", "4c", 0.1462, 0.4467, 0.2785]], "relaxed_in": "r²SCAN", "starting_structure": "a calculated one from the Materials Project"}, "ground_state": {"method": "r²SCAN", "program": "dft", "energy_above_hull_meV_per_atom": 14, "magnetic_order": "none"}, "notes_on_the_results": {"notes": ["Without the coupling, neither edge is a threefold level that lies clear of the other bands, so no split-off energy is given.", "Spins at the valence edge: the band's two branches lie 7.3 meV apart. The edge is a valley away from the k-points at which time reversal makes them meet, so it has no linear coefficient. Of such points the band comes nearest to the edge at Γ, 70 meV lower, near which its branches part by 2αk, with α of 0.08 eV Å roughly across [1 0 3] and next to nothing along it.", "Spins at the conduction edge: the band's two branches lie 1.9 meV apart. The edge lies 0.036 Å⁻¹ from the zone-boundary point k = (0.5, 0.5, −0.5), where time reversal makes them meet, and under 1 meV lower than the band there. Near that point they have no splitting that is linear in k, or one with a coefficient under 0.05 eV Å. The fit gives about 0.027, which is too small to be resolved here.", "The remaining notes are on the crystal's structure and ground state.", "The crystal lies 14 meV per atom above another structure of this formula, one from the Materials Project in space group Pna2_1."]}, "run_times": {"this_property": ["r²SCAN+SOC single point with band energies (18 atoms, 45 k-points, with a search for the band edges over many further k-points): 64 s on 16 vCPUs (AMD EPYC)."]}}